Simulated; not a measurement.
{"formula": "NaAuGa3", "space_group": "I4mm", "property": "electric field gradients and quadrupole couplings", "method": {"name": "r²SCAN", "program": "dft", "known_error": "These runs use's own PAW data, which differ from the ground state's."}, "notes": ["The gradients are for atoms at rest. Vzz is the tensor's principal value of largest size. A coupling is the size of eQVzz/h, for the isotope's tabulated quadrupole moment Q (Stone, IAEA, INDC(NDS)-0833, 2021). A site's number counts its element's sites in the structure's order.", "Spin–orbit coupling is left out, which can move the gradients at and beside Au. In our tests it moved some heavy elements' by next to nothing, and Bi's in Bi₂Se₃ by over half."], "caution": "Some of these results are doubtful; see the notes after them.", "values": {"sites": {"Na": {"Vzz_1e21_V_per_m2": 0.72, "asymmetry": 0.0, "isotope": "23Na", "quadrupole_coupling_size_MHz": 1.81, "highest_NQR_line_MHz": 0.904}, "Au": {"Vzz_1e21_V_per_m2": -19.4, "asymmetry": 0.0, "Vzz_axis": "along c (towards a neighbouring Ga)", "isotope": "197Au", "quadrupole_coupling_size_MHz": 257, "highest_NQR_line_MHz": 129}, "Ga1": {"Vzz_1e21_V_per_m2": -4.97, "asymmetry": 0.0, "isotope": "69Ga", "quadrupole_coupling_size_MHz": 20.5, "highest_NQR_line_MHz": 10.3}, "Ga2": {"Vzz_1e21_V_per_m2": -2.22, "asymmetry": 0.8, "isotope": "69Ga", "quadrupole_coupling_size_MHz": 9.18, "highest_NQR_line_MHz": 5.05}}}, "structure": {"cell": {"a": 4.155, "c": 11.425}, "sites": [["Na", "2a", 0, 0, 0], ["Au", "2a", 0, 0, 0.3975], ["Ga", "2a", 0, 0, 0.6172], ["Ga", "4b", 0, 0.5, 0.2556]], "relaxed_in": "r²SCAN", "starting_structure": "a calculated one from the Alexandria database"}, "ground_state": {"method": "r²SCAN", "program": "dft", "energy_above_hull_meV_per_atom": 23, "magnetic_order": "none"}, "notes_on_the_results": {"notes": ["By Löwdin's projections in the DFT code, Au's d orbitals hold 9.61 electrons, and dxy + dx²−y² − (dxz + dyz)/2 − dz² is +0.04, with z along the axis of Vzz. These counts move charge from anions to cations, so they compare only between sites with like neighbours, and to about 0.03 electron. A positive imbalance makes Vzz more positive, but uneven p orbitals, which aren't counted, often outweigh it.", "The gradient at Au is less sure than the known error says. Those of linear gold(I) were 11 to 38% too small, and those of square-planar gold(III) up to 1.9 mm/s off, most of all where the measured one is near zero.", "At Na, Ga1 and Ga2, a coarser mesh of k-points may change the gradient by up to a quarter, or by 0.04 × 10²¹ V/m² where it is small."]}, "run_times": {"this_property": ["r²SCAN single point with electric field gradients (5 atoms, 4,000 k-points): 1.8 min on 4 vCPUs (Intel Xeon).", "r²SCAN single point with electric field gradients on a coarser k-mesh as a check (5 atoms, 1,944 k-points): 61 s on 4 vCPUs (Intel Xeon).", "r²SCAN single point (5 atoms, 864 k-points): 11 s on 4 vCPUs (AMD EPYC).", "Together these used 12 vCPU-minutes."]}}